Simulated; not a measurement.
{"formula": "K5NaH6", "space_group": "C2/m", "property": "orbital make-up of the electronic states", "method": {"name": "r²SCAN, with Löwdin's projections of the states", "program": "our DFT code", "known_error": "In our tests on 61 crystals, our DFT code and VASP agreed within 0.05 eV on a centre and 1 point on a share nine times in ten, but another choice of orbitals often changes a share by 10 to 60% of itself, and typically moves a centre by 0.1 eV, or by 0.3 for an early metal's d and 0.7 for a metal's p."}, "notes": ["Our DFT code projects the states on free atoms' orbitals, made orthogonal by Löwdin's method, and our own script averages over energy, so counts and shares are approximate.", "A shell's centre is the mean energy of the middle 80% of its filled states, over all its element's atoms, and its marks are the means around their 10% and 90% points. Its count includes its share of the bonds, so a formally empty shell has one too.", "Energies are from the valence-band top, and states are counted down to −12 eV, or −17 for K 3p. A shell may have gaps between its marks, so its centre is a mean and needn't be a level. Weight in a distant band can pull a mark far out, and the centre too.", "The shares of the highest filled and the lowest empty state are means over any states that are degenerate with them. Those within 0.3 eV can differ, since a flatter band nearby can outweigh that state.", "The remaining notes are on the crystal's structure and ground state.", "The gap in r²SCAN is typically 20 to 30% too narrow, by our tests."], "caution": "Some of these results are doubtful; see the notes after them.", "structure": {"cell": {"a": 6.769, "b": 11.747, "c": 6.756, "beta": 109.43}, "sites": [["K", "2a", 0, 0, 0], ["K", "4g", 0, 0.3357, 0], ["K", "4h", 0, 0.1671, 0.5], ["Na", "2d", 0, 0.5, 0.5], ["H", "4i", 0.2659, 0, 0.7341], ["H", "8j", 0.2392, 0.3419, 0.7427]], "relaxed_in": "r²SCAN", "starting_structure": "a calculated one from the Alexandria database"}, "values": {"filled_shells": {"K 3p": {"electrons_per_atom": 6.0, "centre_eV": -12.88, "lower_mark_eV": -13.1, "upper_mark_eV": -12.7}, "H 1s": {"electrons_per_atom": 1.6, "centre_eV": -0.41, "lower_mark_eV": -1.1, "upper_mark_eV": -0.1}}, "shares_within_0.3_eV_of_the_valence_band_top_percent": {"H 1s": 92, "the rest": 8}, "shares_within_0.3_eV_of_the_conduction_band_bottom_percent": {"H 1s": 2, "the rest": 98}, "shares_of_the_highest_filled_state_percent": {"H 1s": 95, "the rest": 5}, "shares_of_the_lowest_empty_state_percent": {"the rest": 100}}, "ground_state": {"method": "r²SCAN", "program": "our DFT code", "energy_above_hull_meV_per_atom": 19, "magnetic_order": "none"}, "notes_on_the_results": {"notes": ["The highest energy at which K 3p holds most of the states is −12.67 eV, and the next band begins 10.50 eV above that.", "The rest of the states lies in shells that aren't named, such as most elements' outer s, or in no orbital, as between the atoms. At the conduction-band bottom it is so large that the named shells are a poor description. Most metals' empty p shells aren't projected on, so their neighbours' counts and shares take in part of that weight."]}, "run_times": {"this_property": ["Our DFT code, r²SCAN single point with density of states (12 atoms, 100 k-points, 900-point k-mesh for the density of states): 25 s on 16 vCPUs (Intel Xeon)."]}}